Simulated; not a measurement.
{"formula": "Sn8Sb3", "space_group": "R-3m", "property": "plasma frequency and Fermi velocity", "method": {"name": "r²SCAN+rVV10", "program": "The DFT code and BoltzTraP2 26.3.1", "known_error": "In our tests on 28 metals, its plasma frequencies missed the measured ones by 13% in the median and were mostly too high, most of all in the magnets Fe and FeSn, at 1.7 and 2.6 times the measured."}, "notes": ["BoltzTraP2 interpolated the bands from 14768 irreducible k-points. The sums over the Fermi surface are at 300 K, without spin–orbit coupling. The plasma frequency is Drude's, unscreened. All electrons are taken to have one mean free path λ, which isn't calculated. Correlations that make electrons heavier are left out."], "values": {"plasma_frequency_eV": 7.36, "rms_fermi_velocity_1e5_m_per_s": 10.9, "resistivity_times_mean_free_path_1e-16_ohm_m2": 10.6, "lowest_plasma_frequency_eV": 7.26, "highest_plasma_frequency_eV": 7.4, "resistivity_times_mean_free_path_along_best_axis_1e-16_ohm_m2": 10.5, "resistivity_times_mean_free_path_along_worst_axis_1e-16_ohm_m2": 11.0}, "structure": {"cell": {"a": 4.294, "c": 58.667}, "sites": [["Sn", "6c", 0, 0, 0.0906], ["Sn", "6c", 0, 0, 0.1822], ["Sn", "6c", 0, 0, 0.3634], ["Sn", "6c", 0, 0, 0.4554], ["Sb", "3a", 0, 0, 0], ["Sb", "6c", 0, 0, 0.272]], "relaxed_in": "r²SCAN+rVV10", "starting_structure": "a calculated one from the Alexandria database"}, "ground_state": {"method": "r²SCAN+rVV10", "program": "dft", "energy_above_hull_meV_per_atom": 49, "magnetic_order": "none"}, "notes_on_the_results": {"notes": ["The plasma frequency is 7.40 eV in the ab plane and 7.26 along c, with a root mean square of 7.36. On their own k-mesh, these sums have 0.50 states per eV and atom at the Fermi level.", "The resistivity times λ is 10.5 × 10⁻¹⁶ Ω m² in the ab plane and 11.0 along c, with a harmonic mean of 10.6."]}, "run_times": {"this_property": ["r²SCAN+rVV10 single point with band energies, 23 runs (11 atoms, 196 k-points): from 9 s (bands at 32 k-points) to 80 s (bands at 1,641 k-points) on 16 vCPUs (AMD EPYC), summing to 18 min.", "BoltzTraP2, band interpolation and Boltzmann transport, 5 runs (11 atoms): from 7 s (11 bands, 32 irreducible k-points) to 26 s (12 bands, 1,403 irreducible k-points) on 4 vCPUs (AMD EPYC), summing to 72 s.", "BoltzTraP2, band interpolation and Boltzmann transport, 2 runs (11 atoms, 12 bands): 2.2 min (4,807 irreducible k-points) and 19 min (14,768 irreducible k-points) on 32 vCPUs.", "Together these used 16 vCPU-hours."]}}